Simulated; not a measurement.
{"formula": "TiTaAl", "space_group": "P6_3/mmc", "property": "shifts of the vibrations at Γ with pressure", "method": {"name": "harmonic modes at Γ, from force constants by perturbation theory in r²SCAN, in cells with 2% less and more volume, with the shape and atoms relaxed", "program": "The DFT code, with our own scripts for the modes and their slopes", "known_error": "In our only test on a metal, Sb, the slope was nearly twice the measured one, while in 14 insulators without moments, half of 62 measured slopes, all under 10 cm⁻¹ per GPa, were met within 0.4."}, "notes": ["A Grüneisen parameter is −d ln ν/d ln V, and a slope is that times the frequency over the bulk modulus, both at zero pressure and 0 K.", "In our tests, two codes' Grüneisen parameters differed by up to 0.15 for lines above 170 cm⁻¹, and mostly by up to 0.4 for those from 90 to 150, and none under 90 was compared. For a line near 90 cm⁻¹ that pressure softens fast, they were −5.9 and −4.4.", "In our tests on 20 non-magnetic metals in r²SCAN, 1.5 times the k-points along each axis changed the highest line's Grüneisen parameter by 3% or less in 18, and by 10 and 14% in the other two.", "The k-points can move a metal's low modes far: in our tests a denser mesh raised one by half in one metal, and made a large imaginary one real in another.", "The values leave out spin–orbit coupling."], "caution": "Some of these results are doubtful; see the notes after them.", "structure": {"cell": {"a": 4.584, "c": 5.455}, "sites": [["Ti", "2c", "1/3", "2/3", 0.25], ["Ta", "2a", 0, 0, 0], ["Al", "2d", "1/3", "2/3", 0.75]], "relaxed_in": "r²SCAN", "starting_structure": "a guess, made by putting other elements into another crystal's structure, and relaxing or resizing it with learned potentials"}, "values": {"highest_mode_slope_cm-1_per_GPa": 3.2, "highest_mode_gruneisen_parameter": 1.38, "least_gruneisen_parameter_of_modes_from_50_cm-1": 1.2, "modes": [{"frequency_cm-1": 122, "symmetry": "E2u", "allowed_in": "neither Raman nor infrared", "gruneisen_parameter": 1.6, "slope_cm-1_per_GPa": 1.2, "kinetic_energy_and_motion": "Ta 100%"}, {"frequency_cm-1": 130, "symmetry": "B1g", "allowed_in": "neither Raman nor infrared", "gruneisen_parameter": 1.2, "slope_cm-1_per_GPa": 1.0, "kinetic_energy_and_motion": "Ti 76%, Al 24%"}, {"frequency_cm-1": 160, "symmetry": "E1u", "allowed_in": "infrared", "gruneisen_parameter": 3.3, "slope_cm-1_per_GPa": 3.3, "kinetic_energy_and_motion": "Ti 58%, Ta 28%"}, {"frequency_cm-1": 185, "symmetry": "E2g", "allowed_in": "Raman", "gruneisen_parameter": 1.67, "slope_cm-1_per_GPa": 2.0, "kinetic_energy_and_motion": "Ti 72%, Al 28%"}, {"frequency_cm-1": 199, "symmetry": "A2u", "allowed_in": "infrared", "gruneisen_parameter": 1.47, "slope_cm-1_per_GPa": 1.9, "kinetic_energy_and_motion": "Ti 38%, Al 33%, Ta 29%"}, {"frequency_cm-1": 205, "symmetry": "B2u", "allowed_in": "neither Raman nor infrared", "gruneisen_parameter": 1.62, "slope_cm-1_per_GPa": 2.1, "kinetic_energy_and_motion": "Ta 100%"}, {"frequency_cm-1": 339, "symmetry": "E1u", "allowed_in": "infrared", "gruneisen_parameter": 1.51, "slope_cm-1_per_GPa": 3.3, "kinetic_energy_and_motion": "Al 76%, Ti 23%"}, {"frequency_cm-1": 359, "symmetry": "B1g", "allowed_in": "neither Raman nor infrared", "gruneisen_parameter": 1.36, "slope_cm-1_per_GPa": 3.1, "kinetic_energy_and_motion": "Al 76%, Ti 24%"}, {"frequency_cm-1": 361, "symmetry": "E2g", "allowed_in": "Raman", "gruneisen_parameter": 1.4, "slope_cm-1_per_GPa": 3.2, "kinetic_energy_and_motion": "Al 72%, Ti 28%"}, {"frequency_cm-1": 361, "symmetry": "A2u", "allowed_in": "infrared", "gruneisen_parameter": 1.38, "slope_cm-1_per_GPa": 3.2, "kinetic_energy_and_motion": "Al 57%, Ti 43%"}], "bulk_modulus_GPa": 156, "percent_change_of_axes_for_1_percent_of_volume": {"a": 0.33, "c": 0.34}}, "ground_state": {"method": "r²SCAN", "program": "dft", "energy_above_hull_meV_per_atom": 0, "magnetic_order": "none"}, "notes_on_the_results": {"notes": ["If it's really a metal, free electrons largely hide the infrared lines.", "A separate calculation of its harmonic spectrum, by frozen waves, found no imaginary mode at its own wavevectors."]}, "run_times": {"this_property": ["r²SCAN relaxation in a fixed cell, 5 runs (6 atoms, 1,089 k-points, 1 step): 3 to 8 s each on 16 vCPUs, summing to 20 s.", "r²SCAN DFPT Γ-point phonons with their ground state, 3 runs (6 atoms, 1,089 k-points): 65 s to 2.1 min each on 16 vCPUs, summing to 5.2 min.", "Together these used 89 vCPU-minutes."]}}